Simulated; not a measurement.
{"formula": "La2Ti3O9", "space_group": "P-1", "property": "pair of antisites", "of": {"defect": "La and Ti on each other's sites", "charge": 0}, "method": {"name": "r²SCAN supercell, relaxed in a fixed cell", "program": "dft", "known_error": "It wasn't checked against measurement; in our tests larger cells changed it by up to 0.52 eV, and may change it by more where the two atoms aren't neighbours or leave their sites."}, "notes": ["Only the neutral defect was calculated, though in a crystal with a gap a charged one may cost less.", "An element's sites are numbered in the order in which the structure lists them.", "The remaining notes are on the crystal's structure and ground state.", "In a wide-gap oxide of Ti, V, Nb, Ta, Mo or W, the gap in r²SCAN is typically 0 to 15% below the measured edge of absorption, by our tests."], "caution": "The crystal's structure or ground state is in some doubt; see the notes after the results.", "values": {"energy_to_exchange_two_nearby_atoms_eV": null}, "structure": {"cell": {"a": 5.839, "b": 7.977, "c": 8.858, "alpha": 108.43, "beta": 107.52, "gamma": 90.92}, "sites": [["La", "2i", 0.1206, 0.1924, 0.2147], ["La", "2i", 0.1937, 0.8171, 0.4193], ["Ti", "2i", 0.2378, 0.5218, 0.0058], ["Ti", "2i", 0.343, 0.4946, 0.6566], ["Ti", "2i", 0.424, 0.078, 0.8505], ["O", "2i", 0.005, 0.6703, 0.0555], ["O", "2i", 0.1191, 0.0055, 0.6908], ["O", "2i", 0.1572, 0.5655, 0.7953], ["O", "2i", 0.1448, 0.3072, 0.4988], ["O", "2i", 0.286, 0.9958, 0.0018], ["O", "2i", 0.3457, 0.5408, 0.2395], ["O", "2i", 0.4222, 0.6771, 0.6017], ["O", "2i", 0.4217, 0.9757, 0.3115], ["O", "2i", 0.4449, 0.3241, 0.9324]], "relaxed_in": "r²SCAN", "starting_structure": "a calculated one from the Materials Project"}, "ground_state": {"method": "r²SCAN", "program": "dft", "energy_above_hull_meV_per_atom": 46, "magnetic_order": "none"}, "notes_on_the_results": {"notes": ["Its energy isn't settled. Of the 50 atoms over 5.0 Å away, it moves 3 by more than the 0.5 Å that is allowed. The largest such move is O's 0.88 Å, so the supercell may be too small for it, or the crystal unstable. In a supercell of 112 atoms that repeats every 10.0 Å, the calculation gave 2.28 eV for the exchange of La2–Ti3 (3.98 Å). A lone swap's energy in this crystal may be very different, so nothing here counts as a value. A learned potential (PET-OMat) gave DFT its first guess.", "The remaining notes are on the crystal's structure and ground state.", "Another structure of this formula, one from the Materials Project in space group C2, lies 16 meV per atom below the crystal."]}, "run_times": {"this_property": ["The learned potential PET-OMat, relaxations of a supercell with an antisite pair (112 atoms, 15 defect positions): 7.7 min on 16 vCPUs (AMD EPYC).", "r²SCAN relaxation in a fixed cell, 13 runs (112 atoms, 4 k-points): from 39 s (7 steps) to 1.9 min (12 steps) on 16 vCPUs (AMD EPYC), summing to 13 min.", "r²SCAN single point, 32 runs: from 18 s (28 atoms, 48 k-points) to 73 s (112 atoms, 12 k-points) on 16 vCPUs (AMD EPYC), summing to 26 min.", "r²SCAN single point (28 atoms, 16 k-points): 14 s on 4 vCPUs (AMD EPYC).", "Together these used 12 vCPU-hours.", "Its runs, timed or not, include those on the perfect crystal."]}}